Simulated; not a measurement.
{"formula": "CsPO2S", "space_group": "P-1", "property": "spin–orbit splittings at the band edges", "method": {"name": "r²SCAN with spin–orbit coupling", "program": "dft", "known_error": "In our tests on 11 semiconductors with no atom heavier than tellurium, r²SCAN's split-off energies were typically 5% under the measured ones (in Carrier and Wei, arXiv:cond-mat/0403409), while its gaps are usually too narrow, and its spin splittings have had only one test against measurement (Sakano et al., arXiv:1205.3005)."}, "notes": ["The bands, and so the gap, were made self-consistent with spin–orbit coupling, with no atom moved.", "The crystal has an inversion, which with time reversal keeps every level twofold, so no band's spins are split.", "The remaining notes are on the crystal's structure and ground state.", "The gap in r²SCAN+rVV10 is typically 20 to 30% too narrow, by our tests."], "values": {"r²SCAN_gap_without_the_coupling_eV": 4.86, "r²SCAN_gap_with_the_coupling_eV": 4.86, "valence_top_at": "Γ", "conduction_bottom_at": "Γ", "valence_spin_splitting_meV": 0, "valence_spin_splitting_coefficient_α_eV_Å": 0, "conduction_spin_splitting_meV": 0, "conduction_spin_splitting_coefficient_α_eV_Å": 0}, "structure": {"cell": {"a": 7.616, "b": 7.843, "c": 8.548, "alpha": 83.96, "beta": 65.77, "gamma": 76.32}, "sites": [["Cs", "2i", 0.1475, 0.168, 0.129], ["Cs", "2i", 0.3387, 0.6368, 0.3411], ["P", "2i", 0.2129, 0.197, 0.5832], ["P", "2i", 0.4232, 0.9065, 0.7322], ["O", "2i", 0.0845, 0.1873, 0.4945], ["O", "2i", 0.2425, 0.0073, 0.6792], ["O", "2i", 0.4369, 0.2001, 0.4456], ["O", "2i", 0.4799, 0.965, 0.2368], ["S", "2i", 0.1388, 0.3915, 0.7403], ["S", "2i", 0.3218, 0.7359, 0.9126]], "relaxed_in": "r²SCAN+rVV10", "starting_structure": "a calculated one from the Materials Project"}, "ground_state": {"method": "r²SCAN+rVV10", "program": "dft", "energy_above_hull_meV_per_atom": 15, "magnetic_order": "none"}, "notes_on_the_results": {"notes": ["Without the coupling, neither edge is a threefold level that lies clear of the other bands, so no split-off energy is given."]}, "run_times": {"this_property": ["r²SCAN single point (20 atoms, 3×3×3 k-mesh): 13 s on 4 vCPUs (AMD EPYC).", "r²SCAN single point (20 atoms, 120 k-points): 19 s on 16 vCPUs (AMD EPYC).", "r²SCAN single point with band energies, 2 runs (20 atoms, 3×3×3 k-mesh): 9 s (bands at 7 k-points) and 19 s (bands at 119 k-points) on 16 vCPUs (AMD EPYC).", "r²SCAN+SOC single point with band energies (20 atoms, 3×3×3 k-mesh, with a search for the band edges over many further k-points): 24 s on 16 vCPUs (AMD EPYC).", "Together these used 20 vCPU-minutes."]}}